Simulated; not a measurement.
{"title": "In (second layer) + Si (top layer) → In (top layer) + Si (second layer), on Si(001)-2×1, strained by +1.5% in its plane", "sort": "direct exchange between the top two layers", "process": "epitaxy on Si from the vapour, or its doping, pretreatment or contamination", "equation": "In (second layer) + Si (top layer) → In (top layer) + Si (second layer)", "surface": "Si(001)-2×1, strained by +1.5% in its plane: rows of dimers, eight to a cell. It is clean.", "series": [{"series": "direct exchange between the top two layers, as the dopant changes (crystal: Si; face: (001)-2×1; cover: none; strain: strained by +1.5% in its plane)", "what_changes": "the dopant", "here": "In"}, {"series": "direct exchange between the top two layers, as the strain changes (dopant: In; crystal: Si; face: (001)-2×1; cover: none)", "what_changes": "the strain", "here": "strained by +1.5% in its plane"}], "method": {"slab": "The slab has 7 atomic layers, and was built, before its strain, at the bulk's r²SCAN+rVV10 lattice constants. Its lowest two layers are held, as is the underside's ending of H. The top's reconstruction and cover were chosen, and weren't tested against others. For this record DFT relaxed all but the 64 held atoms of the slab's 144 (InSi₁₁₁H₃₂), in a periodic cell of 15.61 by 15.61 Å at 90° (2.44 nm²) that is 22.5 Å high.", "dft": "Plane-wave PAW DFT in our DFT code, with a cutoff of 510 eV (around which the plane waves fade out), the single k-point (0.25, 0.25), Gaussian smearing of 0.02 eV and a dipole correction. Structures were converged on r²SCAN+rVV10's own forces, to 0.03 eV/Å unless a doubt says otherwise, by our optimiser, in which a learned potential only chooses the next point. Each energy is then a single point with a search for lower electronic states, magnetic ones included. The values in HSE06-D3(BJ), rev-vdW-DF2 and RPBE are such single points on r²SCAN+rVV10's structures, and not those methods' own minima or saddles. RPBE has no dispersion term, so can put a state that dispersion binds, as it does a large adsorbed molecule, far too high.", "search": "Paths were searched with the potential PET-MAD (PET-MAD-S 1.6, learned from r²SCAN without spin), with D3(BJ) added. It relaxed 32 chains of images to 2 given ends, and found 32 paths, repeats included. 3 of the lowest paths were then tried in DFT. The record gives one that runs downhill from the gas if there is one, and otherwise the lowest, preferring those without side reactions. Each saddle has a negative curvature in DFT, and was followed down on both sides. A lower path, or another reaction altogether, may exist.", "zero_point_terms": "They are harmonic, from the vibrations of 7 atoms at and around the reacting bonds, with all the others held. Each is for r²SCAN+rVV10's own states, and needn't suit a method whose value is between others.", "warnings": "The optimiser's points go through the program's interface for dynamics, which can warn of a trajectory's energy whenever the search jumps to an unrelated structure. A real change of electronic state at a given structure shows against its single point, and is then listed as a doubt."}, "known_errors": ["This sort of step hasn't been checked against measurements. Where 17 of our saddles' energies from the gas were set against experiments, mostly for small molecules on silicon and metals, r²SCAN+rVV10 was off by 0.38 eV on average (70% of their mean size), and too low in 16. On the same structures the error was 0.30 eV (55%) in rev-vdW-DF2, 0.28 eV (51%) in RPBE.", "In 94 random steps of this kind, a second search with two to four times the tries found a path more than 0.1 eV lower, or one with no barrier, in 6, where barriers averaged 1.0 eV. Six slower ones hadn't ended, and neither search can find a mechanism that wasn't among its routes.", "On our structures, mostly of non-metals, VASP's single points repeated 133 of r²SCAN+rVV10's barriers to 0.008 eV on average (1% of their mean size), and 159 reaction energies to 0.012 eV (1%). A finer k-mesh moved such values by under 0.01 eV on average (under 1%), and by 0.17 eV at most.", "Energies are electronic ones, extrapolated to no smearing, with no zero-point, thermal or entropy terms and no spin–orbit coupling. They hold for this slab and coverage, and the slab's size wasn't varied for this case."], "reacting_bonds": {"site_and_mechanism": "the two bonded atoms swap places directly, with no adatom or vacancy to help"}, "outcome": "One saddle was found on the path.", "values": [{"quantity": "barrier", "definition": "The energy of the saddle less that of the surface before the step.", "eV": {"r²SCAN+rVV10": 1.23, "HSE06-D3(BJ)": 1.34, "rev-vdW-DF2": 0.96, "RPBE": 0.87}, "agreement": "The slab's 3 methods with dispersion span 0.38 eV, or 31% of r²SCAN+rVV10's value.", "zero_point_term_to_add_eV": {"r²SCAN+rVV10": -0.04}}, {"quantity": "reverse barrier", "definition": "The energy of the saddle less that of the path's end.", "eV": {"r²SCAN+rVV10": 1.84, "HSE06-D3(BJ)": 1.99, "rev-vdW-DF2": 1.51, "RPBE": 1.45}, "agreement": "The slab's 3 methods with dispersion span 0.48 eV, or 26% of r²SCAN+rVV10's value.", "zero_point_term_to_add_eV": {"r²SCAN+rVV10": -0.05}}, {"quantity": "reaction energy"}], "rate_constants": {"about": "log₁₀ of rates in s⁻¹ over one saddle at one site, by harmonic transition-state theory. Each takes its method's energies, and r²SCAN+rVV10's quantum vibrations of the atoms that the zero-point terms cover, with those under 50 cm⁻¹ raised to that. The spread is that of the methods with dispersion. It isn't the whole error, since tunnelling, other paths, anharmonic motion and the other atoms' entropy are left out. None is given where a barrier is too low for the theory, or from a molecule that the method binds by under 3kT. They haven't been checked against measurements, and aren't rates of growth or etching.", "tables": [{"of": "From the surface before the step over the saddle.", "rates": [{"celsius": 400, "log10_per_second": {"r²SCAN+rVV10": 4.2, "HSE06-D3(BJ)": 3.4, "rev-vdW-DF2": 6.3, "RPBE": 6.9}, "spread_in_decades": 2.9}, {"celsius": 600, "log10_per_second": {"r²SCAN+rVV10": 6.3, "HSE06-D3(BJ)": 5.7, "rev-vdW-DF2": 7.9, "RPBE": 8.4}, "spread_in_decades": 2.2}, {"celsius": 800, "log10_per_second": {"r²SCAN+rVV10": 7.6, "HSE06-D3(BJ)": 7.1, "rev-vdW-DF2": 8.9, "RPBE": 9.3}, "spread_in_decades": 1.8}, {"celsius": 1000, "log10_per_second": {"r²SCAN+rVV10": 8.5, "HSE06-D3(BJ)": 8.1, "rev-vdW-DF2": 9.6, "RPBE": 10.0}, "spread_in_decades": 1.5}]}, {"of": "Backwards from the path's end over the saddle.", "rates": [{"celsius": 400, "log10_per_second": {"r²SCAN+rVV10": 0.1, "HSE06-D3(BJ)": -1.1, "rev-vdW-DF2": 2.5, "RPBE": 3.0}, "spread_in_decades": 3.6}, {"celsius": 600, "log10_per_second": {"r²SCAN+rVV10": 3.2, "HSE06-D3(BJ)": 2.3, "rev-vdW-DF2": 5.1, "RPBE": 5.5}, "spread_in_decades": 2.8}, {"celsius": 800, "log10_per_second": {"r²SCAN+rVV10": 5.2, "HSE06-D3(BJ)": 4.5, "rev-vdW-DF2": 6.7, "RPBE": 7.0}, "spread_in_decades": 2.2}, {"celsius": 1000, "log10_per_second": {"r²SCAN+rVV10": 6.5, "HSE06-D3(BJ)": 5.9, "rev-vdW-DF2": 7.8, "RPBE": 8.1}, "spread_in_decades": 1.9}]}]}, "notes": ["Where two minima follow each other on the path, the saddle between them wasn't located. They can differ in conformation or in bonding.", "HSE06-D3(BJ)'s values are less sure, since the program warned of the surface before the step, the saddle and the path's end (dispersion reference change)."], "states": {"about": "All of these are r²SCAN+rVV10's, unless a key names another method. An atom's number is its place in the cell, and a bonded neighbour is any atom within about 1.3 times the sum of the covalent radii, which at a saddle can be a mere contact. Energies count from the surface before the step, with any arriving gas far away. An imaginary wavenumber is from DFT's curvature along a direction that the optimiser's model gave, so its size is a lower limit. Bader's charges are left out where their basins were doubtful, and on a slab with covalent bonds between like atoms, where their signs can mislead. Löwdin's are on another scale, and are too positive by the electrons that their orbitals miss, as their mean shows. Atoms' moments are Hirshfeld's. A slab's gap and edges are those of the whole thin slab at its k-points, surface states and underside included, so they aren't the material's own. Those points omit Γ, so they can overstate even the slab's gap, and serve only to compare states. The dipole is the whole cell's, and is positive where its positive end is on top.", "in_order": [{"state": "the surface before the step", "is": "a minimum", "energy_eV": 0.0, "bonded_neighbours_Å": {"In23": "Si11 2.52, Si7 2.55, Si38 2.59, Si39 3.01", "Si11": "Si12 2.33, Si27 2.38, Si39 2.67, In23 2.52"}, "loewdin_charges_e": {"In23": 0.12, "Si11": 0.04, "mean of all atoms": 0.04}, "moments_muB": {"cell": 1.0, "Si12": 0.5}, "gap_eV": {"r²SCAN+rVV10": 0.46, "HSE06-D3(BJ)": 0.82}, "band_edges_from_the_vacuum_eV": {"r²SCAN+rVV10": {"highest_filled": -5.22, "lowest_empty": -4.76}, "HSE06-D3(BJ)": {"highest_filled": -5.37, "lowest_empty": -4.55}}, "dipole_e_Å": -0.28}, {"state": "the path's start", "is": "a minimum", "energy_eV": 0.0}, {"state": "the saddle", "is": "a saddle", "energy_eV": 1.23, "imaginary_wavenumber_per_cm": 122, "bonded_neighbours_Å": {"In23": "Si11 2.49, Si7 2.50", "Si11": "Si39 2.43, Si27 2.43, Si12 2.69, Si38 2.76, In23 2.49"}, "loewdin_charges_e": {"In23": 0.34, "Si11": 0.01, "mean of all atoms": 0.04}, "moments_muB": {"cell": 1.0, "Si8": 0.26, "Si12": 0.23}, "gap_eV": {"r²SCAN+rVV10": 0.21, "HSE06-D3(BJ)": 0.45}, "dipole_e_Å": -0.18, "other_bonds_since_the_reactants": "Si11–Si38 formed, and In23–Si38 parted"}, {"state": "intermediate 1", "is": "a minimum", "energy_eV": 1.09, "other_bonds_since_the_reactants": "Si11–Si38 and Si12–In23 formed, and Si11–Si12 and In23–Si38 parted"}, {"state": "the path's end", "is": "a minimum", "energy_eV": -0.61, "bonded_neighbours_Å": {"In23": "Si27 2.54, Si11 2.54, Si12 2.63", "Si11": "Si7 2.36, Si38 2.38, Si39 2.39, In23 2.54"}, "loewdin_charges_e": {"In23": 0.25, "Si11": -0.02, "mean of all atoms": 0.04}, "moments_muB": {"cell": 1.0, "Si12": 0.57}, "gap_eV": {"r²SCAN+rVV10": 0.43, "HSE06-D3(BJ)": 0.79}, "dipole_e_Å": -0.18, "other_bonds_since_the_reactants": "Si7–Si11, Si11–Si38, Si12–In23 and In23–Si27 formed, and Si7–In23, Si11–Si12, Si11–Si27 and In23–Si38 parted"}]}, "structures": {"about": "Positions in Å of the reacting groups and the atoms that hold them, with the vacuum along +z. The slab is periodic in its plane, so two bonded atoms may be printed a cell apart. The minima and saddles are r²SCAN+rVV10's.", "the path's start": "Si7 8.61 3.39 15.42; Si11 8.72 7.56 14.37; Si12 11.00 7.79 14.80; In23 7.52 5.35 14.23; Si27 7.97 9.68 13.60; Si38 5.70 5.79 12.44; Si39 9.78 6.11 12.39", "the saddle": "Si7 8.88 2.87 15.73; Si11 8.09 7.16 13.75; Si12 10.59 7.65 14.62; In23 7.90 5.08 15.11; Si27 7.85 9.57 13.52; Si38 5.92 5.98 12.53; Si39 9.76 6.06 12.37", "the path's end": "Si7 8.47 3.80 15.13; Si11 7.85 5.61 13.74; Si12 11.14 7.80 15.00; In23 8.52 7.80 14.82; Si27 7.85 10.00 13.74; Si38 5.83 5.81 12.48; Si39 9.70 5.86 12.25"}, "run_times": ["r²SCAN+rVV10 relaxation in our DFT code, with the learned potential PET-MAD choosing the steps, 5 runs (144 atoms): 250 to 1,693 s each on 16 vCPUs (AMD EPYC).", "r²SCAN+rVV10 single point in our DFT code, with a search for lower electronic states, 9 runs (144 atoms): 146 to 360 s each on 16 vCPUs (AMD EPYC).", "search for the step's paths with the learned potential PET-MAD and D3(BJ) (144 atoms): 3,438 s on 16 vCPUs (AMD EPYC).", "r²SCAN+rVV10 search for saddles and their ends in our DFT code, with the learned potential PET-MAD choosing the steps (144 atoms): 11,753 s on 16 vCPUs (AMD EPYC).", "rev-vdW-DF2 single point in our DFT code, with a search for lower electronic states (144 atoms): 148 s on 16 vCPUs (AMD EPYC).", "RPBE single point in our DFT code, with a search for lower electronic states (144 atoms): 109 s on 16 vCPUs (AMD EPYC).", "HSE06-D3(BJ) single point in our DFT code, with a search for lower electronic states (144 atoms): 24 s on one H200.", "rev-vdW-DF2 single points on 2 structures in our DFT code, with a search for lower electronic states (144 atoms): 459 s on 16 vCPUs (AMD EPYC).", "RPBE single points on 2 structures in our DFT code, with a search for lower electronic states (144 atoms): 209 s on 16 vCPUs (AMD EPYC).", "HSE06-D3(BJ) single points on 2 structures in our DFT code, with a search for lower electronic states (144 atoms): 44 s on one H200.", "r²SCAN+rVV10 force constants by finite differences in our DFT code, 3 runs (144 atoms): 1,208 to 1,522 s each on 16 vCPUs (AMD EPYC)."]}